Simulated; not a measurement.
{"formula": "Nb3Fe8Ga", "space_group": "R3m", "property": "plasma frequency and Fermi velocity", "method": {"name": "r²SCAN", "program": "The DFT code and BoltzTraP2 26.3.1", "known_error": "In our tests on 28 metals, its plasma frequencies missed the measured ones by 13% in the median and were mostly too high, most of all in the magnets Fe and FeSn, at 1.7 and 2.6 times the measured."}, "notes": ["BoltzTraP2 interpolated the bands from 396 irreducible k-points. The sums over the Fermi surface are at 300 K, without spin–orbit coupling. The plasma frequency is Drude's, unscreened. All electrons are taken to have one mean free path λ, which isn't calculated. Correlations that make electrons heavier are left out.", "These are the figures of the magnetic order that is given, and can change much with that order.", "The remaining notes are on the crystal's structure and ground state.", "r²SCAN puts the magnetic metals Cr, Fe and Co too low in energy beside many of their compounds, so one that has been made can seem unstable, most of all where that element is among its competing phases.", "r²SCAN can give a metal moments that are too large, or that the real one lacks, and can choose the wrong order."], "values": {"plasma_frequency_eV": 2.48, "rms_fermi_velocity_1e5_m_per_s": 2.03, "resistivity_times_mean_free_path_1e-16_ohm_m2": 17.8, "lowest_plasma_frequency_eV": 2.32, "highest_plasma_frequency_eV": 2.56, "resistivity_times_mean_free_path_along_best_axis_1e-16_ohm_m2": 16.4, "resistivity_times_mean_free_path_along_worst_axis_1e-16_ohm_m2": 21.5, "spin_polarisation_of_current_percent": -11}, "structure": {"cell": {"a": 4.831, "c": 23.72}, "sites": [["Nb", "3a", 0, 0, 0], ["Nb", "3a", 0, 0, 0.1269], ["Nb", "3a", 0, 0, 0.505], ["Fe", "3a", 0, 0, 0.3146], ["Fe", "3a", 0, 0, 0.8146], ["Fe", "9b", 0.1668, 0.8332, 0.3976], ["Fe", "9b", 0.1672, 0.8328, 0.8982], ["Ga", "3a", 0, 0, 0.6282]], "relaxed_in": "r²SCAN", "starting_structure": "a calculated one from the Alexandria database"}, "ground_state": {"method": "r²SCAN", "program": "dft", "energy_above_hull_meV_per_atom": 62, "magnetic_order": "ferrimagnetic"}, "notes_on_the_results": {"notes": ["The plasma frequency is 2.56 eV in the ab plane and 2.32 along c, with a root mean square of 2.48.", "The resistivity times λ is 16.4 × 10⁻¹⁶ Ω m² in the ab plane and 21.5 along c, with a harmonic mean of 17.8.", "The mean plasma frequency is 1.66 eV for the majority spin and 1.85 eV for the minority spin, which add in squares. In these sums the two spins have 0.48 and 0.28 states per eV and atom, with root-mean-square velocities of 1.71 and 2.48 × 10⁵ m/s. With one relaxation time, the current's spin polarisation is 11%, in favour of the minority spin."]}, "run_times": {"this_property": ["r²SCAN single point with band energies, 5 runs (12 atoms, 784 k-points, spin-polarised): from 30 s (bands at 58 k-points) to 69 s (bands at 320 k-points) on 16 vCPUs, summing to 4.5 min.", "BoltzTraP2, band interpolation and Boltzmann transport, 3 runs (12 atoms, 16 bands): from 6 s (58 irreducible k-points) to 6 s (396 irreducible k-points) on 4 vCPUs (AMD EPYC), summing to 18 s.", "Together these used 72 vCPU-minutes."]}}